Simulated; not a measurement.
{"material": "amorphous SiO₂/largely crystalline HfO₂ with an oxide layer of 75% La and 25% Tc", "family": "dipole layers between amorphous silica and largely crystalline hafnia", "design": {"dopant": "La", "codopant": "Tc", "share": 25}, "added_cations_1e14_per_cm2": {"La": 5.44, "Tc": 1.81}, "method": "Learned potentials made this structure. NEP89 quenched the two films, and PET-MAD relaxed them, and then, with every mass set to 25 u, melted the middle of the stack at 5000 K, held it at 3200 K for 4.5 ps, cooled it to 1400 K in 9 ps and then to 100 K, and relaxed it. r²SCAN at 500 eV (PAW, Γ point, dipole correction) then relaxed it for up to 12 steps, towards 0.12 eV/Å. Atoms tagged 0 stayed where the potentials put them, and those tagged 2 moved as one body. The undoped stacks' and crystalline oxides' values were calculated beforehand in the DFT code, with the same PAW files. A threshold shift is the vacuum step of a blank, which is the same stack with a layer of HfO₂, less this stack's. In trials with Tc alone, no chain of bonds joined the silica to the hafnia in 8 of 11 cells. The shift of such a cell is that of two separate faces with the oxide between them, and not of a bonded gate stack.", "check_against_measurements": "This method missed its check: for six elements, differences between mean shifts were 0.32 V off, where 0.25 was allowed and predicting no change gives 0.44. That supports a large change's direction, and not its size. The other quantities are unchecked. No measured shift was compared for Tc.", "limits": "There is no silicon channel, gate metal or fixed charge, and the layer was put at the interface by hand. The potentials have no explicit long-range electrostatics. PET-MAD's energies favour large dipoles more than r²SCAN's do, so it probably exaggerates differences between layers. The slab's free faces can set its gap. The melt's height is fixed by an assumed volume for each oxide, which the added thickness mostly repeats.", "note": "This is one small glass. Its step scatters from glass to glass by 0.6 to 1.2 V, depending on the layer, so only the mean of many is a prediction. A state's shares are as the DFT code divides it among the atoms, and another division would give other shares.", "zero_of_the_shifts": "The blank only adds HfO₂ to HfO₂, which should shift nothing, yet its vacuum step lies 0.26 ± 0.05 V from that of the stack with no layer, for an unknown cause. So the zero of these shifts is unsure by about that much, and those from the blank were mostly more negative than the measured ones.", "threshold_shift_of_all_cells_V": {"mean": -0.511, "standard_error": 0.071, "cells": 113, "mean_from_the_stack_with_no_layer": -0.247}, "r2SCAN": {"vacuum_step_hafnia_less_silica_eV": -1.548, "slab_gap_eV": 1.553, "highest_filled_state_shares": {"O": 0.95, "Si": 0.0, "Hf": 0.04, "La": 0.01, "Tc": 0.0}, "lowest_empty_state_shares": {"O": 0.47, "Si": 0.0, "Hf": 0.02, "La": 0.02, "Tc": 0.49}, "threshold_shift_V": -0.097, "largest_force_left_eV_per_angstrom": 0.32, "dopants": {"La": {"effective_coordination_number": 4.88, "oxygen_bond_angstrom": 2.393, "share_of_its_oxygens_on_Si": 0.21, "share_of_its_oxygens_on_Hf": 0.62}, "Tc": {"effective_coordination_number": 3.85, "oxygen_bond_angstrom": 1.732, "share_of_its_oxygens_on_Si": 0.0, "share_of_its_oxygens_on_Hf": 0.38}}, "Si_O_Si_bridges": 45, "oxygens_on_one_Si": 6, "O_O_bonds": 0}, "structure_from_the_learned_potentials": {"cell_angstrom": [10.5, 10.5, 30.0], "elements": "O O O O O O Si Si Si O O O Si O Si Si Si Si O O O O O Si O O O Si O O Si O O O Si O O O Si O O Si O O O O O Si Si O Si O O O O O Si O O Si O Si O Si Si Si O O Si O O O O Hf Hf O Hf Hf O O Hf O O O Hf O O O O O O O Hf O Hf O O O O O Hf Hf O O O Hf Hf Hf O Hf O Hf O O O Hf O Hf O O O O O Hf O O O O O Hf O O Hf O Hf O O O Hf O O Hf Hf O O La O O O La La Tc O O O O O Tc La O O O O O La La O O", "tags": "110011000000110100011000011101011011011011000001000010111000010101010111122221121222212121222121212221222112111121121212212111122212111111112212111111111111111111111111", "positions_angstrom": [[9.713, 6.808, 12.57], [6.997, 3.92, 9.806], [2.245, 6.961, 5.976], [9.739, 0.756, 5.19], [1.229, 2.461, 13.518], [7.477, 10.392, 9.842], [4.377, 3.445, 6.758], [8.325, 4.834, 6.538], [2.793, 5.748, 6.905], [3.972, 4.904, 6.125], [1.731, 2.239, 8.828], [9.006, 8.667, 5.517], [4.806, 0.03, 12.364], [5.889, 0.698, 13.366], [6.05, 4.673, 8.766], [8.479, 0.821, 10.748], [5.438, 9.182, 6.594], [8.047, 7.608, 6.315], [8.058, 1.578, 6.96], [0.536, 4.586, 12.013], [3.764, 7.655, 10.602], [2.16, 9.079, 7.727], [0.265, 2.458, 6.766], [9.608, 6.411, 8.549], [4.755, 3.789, 8.318], [7.669, 2.092, 11.494], [2.337, 7.825, 12.947], [1.772, 1.044, 12.802], [3.973, 8.956, 5.919], [4.713, 8.931, 12.689], [6.451, 1.424, 6.838], [9.704, 1.493, 9.849], [1.567, 4.916, 14.491], [10.213, 9.863, 7.397], [9.69, 5.509, 11.673], [1.463, 1.333, 11.245], [1.187, 9.284, 5.319], [5.662, 6.154, 9.303], [4.312, 4.783, 12.005], [9.506, 5.06, 7.651], [9.585, 5.933, 10.088], [1.575, 4.028, 13.137], [5.422, 9.258, 8.237], [1.712, 4.614, 7.376], [3.032, 2.526, 6.644], [6.487, 8.022, 6.188], [5.645, 2.652, 6.126], [4.082, 6.403, 9.64], [9.346, 2.083, 6.1], [3.34, 6.514, 8.217], [2.411, 8.58, 6.191], [6.914, 4.845, 7.385], [9.028, 10.499, 12.002], [8.411, 7.38, 7.923], [0.826, 9.991, 9.605], [0.856, 10.494, 13.615], [0.816, 1.147, 9.788], [0.404, 7.352, 8.32], [8.251, 6.157, 5.601], [1.647, 2.975, 7.399], [6.047, 0.08, 6.034], [3.76, 7.683, 12.262], [5.942, 1.275, 8.371], [7.189, 3.641, 11.374], [10.173, 9.781, 5.776], [5.919, 10.452, 9.329], [8.738, 3.546, 5.616], [5.035, 0.136, 10.707], [0.667, 8.96, 8.341], [3.739, 5.051, 10.506], [3.37, 0.723, 12.856], [3.155, 3.91, 12.715], [9.214, 0.297, 17.885], [2.03, 4.377, 23.278], [9.027, 4.371, 23.284], [0.278, 0.236, 22.986], [0.283, 6.961, 24.379], [7.306, 8.075, 20.717], [5.445, 9.403, 21.154], [7.281, 5.486, 22.999], [8.364, 2.24, 17.768], [7.281, 0.237, 22.993], [5.532, 5.817, 24.81], [0.262, 2.958, 22.795], [3.779, 1.708, 24.379], [4.116, 6.283, 16.334], [2.028, 0.568, 24.796], [2.028, 9.343, 21.113], [5.527, 3.005, 24.764], [4.048, 9.373, 18.927], [2.038, 8.261, 24.742], [3.797, 8.21, 22.791], [0.274, 1.709, 24.378], [7.902, 2.215, 15.843], [3.788, 6.963, 24.378], [0.319, 5.464, 19.77], [9.034, 8.258, 24.756], [6.793, 6.671, 13.795], [2.034, 5.821, 24.802], [2.022, 3.008, 24.745], [5.533, 9.623, 23.274], [2.902, 4.807, 15.998], [9.03, 0.563, 24.804], [3.783, 0.237, 22.984], [5.538, 8.259, 24.754], [7.298, 2.918, 20.712], [4.027, 2.924, 20.666], [5.533, 4.372, 23.287], [5.764, 6.95, 20.242], [3.632, 8.216, 20.62], [2.087, 3.81, 20.932], [7.829, 9.45, 17.111], [5.525, 0.562, 24.802], [0.956, 1.518, 19.677], [6.328, 8.305, 15.9], [7.277, 1.709, 24.386], [7.207, 9.406, 19.202], [9.029, 9.622, 23.277], [2.167, 6.727, 21.059], [9.036, 5.815, 24.808], [3.787, 2.958, 22.798], [8.777, 6.805, 20.749], [3.785, 5.485, 22.994], [10.245, 10.388, 19.592], [1.138, 7.617, 16.192], [5.594, 4.125, 21.159], [6.389, 0.524, 17.463], [9.021, 3.006, 24.762], [7.275, 2.956, 22.801], [2.031, 9.627, 23.271], [0.134, 8.331, 19.128], [0.28, 5.484, 22.993], [5.542, 0.053, 19.349], [3.69, 1.498, 19.142], [10.48, 3.322, 20.145], [8.92, 4.066, 21.175], [8.116, 7.522, 17.56], [8.98, 6.745, 15.24], [2.354, 5.404, 19.517], [9.224, 9.454, 21.119], [0.277, 8.208, 22.793], [7.286, 6.963, 24.386], [0.164, 7.402, 20.866], [7.287, 8.207, 22.796], [6.977, 3.374, 18.736], [5.669, 5.583, 18.464], [4.448, 6.243, 12.706], [3.954, 4.195, 19.126], [5.69, 1.597, 20.661], [10.166, 6.4, 17.515], [0.353, 8.138, 13.959], [2.391, 1.113, 17.895], [3.476, 6.959, 18.901], [6.8, 5.406, 16.208], [1.666, 2.411, 17.128], [5.738, 3.964, 12.095], [1.415, 10.162, 17.98], [7.25, 6.85, 15.387], [3.154, 8.307, 16.898], [8.386, 4.543, 11.986], [8.739, 9.686, 15.331], [8.832, 1.709, 20.017], [3.502, 0.466, 16.657], [4.18, 3.35, 15.951], [9.092, 0.959, 14.002], [5.515, 1.689, 15.438], [9.795, 3.509, 18.238], [1.766, 5.13, 17.588]]}, "structure_after_r2SCAN": {"cell_angstrom": [10.5, 10.5, 30.0], "elements": "O O O O O O Si Si Si O O O Si O Si Si Si Si O O O O O Si O O O Si O O Si O O O Si O O O Si O O Si O O O O O Si Si O Si O O O O O Si O O Si O Si O Si Si Si O O Si O O O O Hf Hf O Hf Hf O O Hf O O O Hf O O O O O O O Hf O Hf O O O O O Hf Hf O O O Hf Hf Hf O Hf O Hf O O O Hf O Hf O O O O O Hf O O O O O Hf O O Hf O Hf O O O Hf O O Hf Hf O O La O O O La La Tc O O O O O Tc La O O O O O La La O O", "tags": "110011000000110100011000011101011011011011000001000010111000010101010111122221121222212121222121212221222112111121121212212111122212111111112212111111111111111111111111", "positions_angstrom": [[9.866, 6.707, 12.377], [6.97, 3.908, 9.821], [2.245, 6.961, 5.976], [9.739, 0.756, 5.19], [1.289, 2.476, 13.423], [7.499, 10.372, 9.807], [4.377, 3.445, 6.758], [8.325, 4.834, 6.538], [2.793, 5.748, 6.905], [3.972, 4.904, 6.125], [1.731, 2.239, 8.828], [9.006, 8.667, 5.517], [4.874, 0.046, 12.277], [5.998, 0.744, 13.187], [6.05, 4.673, 8.766], [8.529, 0.795, 10.673], [5.438, 9.182, 6.594], [8.047, 7.608, 6.315], [8.058, 1.578, 6.96], [0.542, 4.411, 11.74], [3.726, 7.623, 10.622], [2.16, 9.079, 7.727], [0.265, 2.458, 6.766], [9.608, 6.411, 8.549], [4.755, 3.789, 8.318], [7.74, 2.059, 11.455], [2.522, 7.79, 13.119], [1.872, 1.066, 12.748], [3.973, 8.956, 5.919], [4.782, 8.963, 12.622], [6.451, 1.424, 6.838], [9.735, 1.498, 9.785], [1.327, 5.014, 14.214], [10.213, 9.863, 7.397], [9.712, 5.388, 11.56], [1.532, 1.304, 11.197], [1.187, 9.284, 5.319], [5.67, 6.16, 9.301], [4.382, 4.787, 11.99], [9.506, 5.06, 7.651], [9.501, 5.848, 10.025], [1.54, 4.032, 12.964], [5.422, 9.258, 8.237], [1.712, 4.614, 7.376], [3.032, 2.526, 6.644], [6.487, 8.022, 6.188], [5.645, 2.652, 6.126], [4.09, 6.398, 9.636], [9.346, 2.083, 6.1], [3.34, 6.514, 8.217], [2.411, 8.58, 6.191], [6.914, 4.845, 7.385], [9.154, 10.477, 11.895], [8.411, 7.38, 7.923], [0.822, 9.97, 9.616], [0.996, 10.521, 13.59], [0.84, 1.135, 9.76], [0.404, 7.352, 8.32], [8.251, 6.157, 5.601], [1.647, 2.975, 7.399], [6.047, 0.08, 6.034], [3.86, 7.675, 12.274], [5.942, 1.275, 8.371], [7.212, 3.594, 11.366], [10.173, 9.781, 5.776], [5.939, 10.443, 9.296], [8.738, 3.546, 5.616], [5.032, 0.145, 10.637], [0.667, 8.96, 8.341], [3.787, 5.028, 10.502], [3.479, 0.798, 12.815], [3.175, 4.001, 12.732], [9.147, 0.628, 17.293], [1.951, 4.752, 22.72], [8.948, 4.746, 22.726], [0.199, 0.611, 22.428], [0.204, 7.336, 23.821], [7.21, 8.375, 20.186], [5.353, 9.764, 20.585], [7.202, 5.861, 22.441], [8.332, 2.591, 17.296], [7.202, 0.612, 22.435], [5.454, 6.192, 24.252], [0.184, 3.333, 22.237], [3.7, 2.083, 23.821], [4.038, 6.56, 15.912], [1.949, 0.943, 24.238], [1.925, 9.774, 20.524], [5.448, 3.38, 24.205], [3.958, 9.85, 18.321], [1.959, 8.636, 24.184], [3.718, 8.585, 22.232], [0.196, 2.084, 23.82], [7.92, 2.518, 15.338], [3.709, 7.338, 23.82], [0.283, 5.849, 19.305], [8.955, 8.633, 24.198], [7.137, 7.654, 13.249], [1.955, 6.196, 24.244], [1.943, 3.382, 24.187], [5.455, 9.998, 22.716], [2.793, 5.1, 15.599], [8.951, 0.938, 24.246], [3.704, 0.612, 22.426], [5.459, 8.634, 24.196], [7.208, 3.338, 20.146], [3.957, 3.334, 20.124], [5.454, 4.747, 22.729], [5.698, 7.298, 19.608], [3.506, 8.66, 20.033], [2.017, 4.189, 20.401], [7.656, 9.731, 16.67], [5.446, 0.938, 24.244], [0.794, 1.878, 19.163], [6.143, 8.704, 15.543], [7.198, 2.084, 23.828], [7.156, 9.743, 18.694], [8.95, 9.997, 22.719], [2.102, 7.158, 20.539], [8.957, 6.19, 24.25], [3.708, 3.333, 22.24], [8.701, 7.144, 20.228], [3.706, 5.86, 22.436], [10.12, 10.748, 19.057], [1.16, 7.748, 15.824], [5.526, 4.494, 20.643], [6.324, 0.911, 16.969], [8.942, 3.381, 24.204], [7.196, 3.331, 22.243], [1.953, 10.002, 22.712], [-0.029, 8.697, 18.58], [0.201, 5.858, 22.435], [5.505, 0.416, 18.826], [3.493, 1.938, 18.576], [10.457, 3.71, 19.635], [8.854, 4.416, 20.614], [7.866, 7.722, 17.018], [9.014, 6.843, 14.913], [2.334, 5.82, 19.017], [9.138, 9.813, 20.588], [0.198, 8.583, 22.235], [7.207, 7.338, 23.827], [0.078, 7.782, 20.326], [7.208, 8.582, 22.238], [6.942, 3.825, 18.157], [5.639, 6.009, 17.735], [4.638, 6.25, 12.649], [3.95, 4.65, 18.645], [5.583, 2.005, 20.051], [10.072, 6.627, 17.081], [0.289, 8.205, 13.658], [2.371, 1.391, 17.285], [3.339, 7.418, 18.33], [6.524, 5.918, 15.27], [1.484, 2.614, 16.566], [5.762, 3.873, 12.14], [1.363, 10.506, 17.449], [7.311, 7.384, 14.879], [3.166, 8.629, 16.217], [8.391, 4.502, 11.996], [8.67, 9.637, 14.941], [8.636, 2.031, 19.424], [3.446, 0.859, 16.026], [4.075, 3.668, 15.686], [9.206, 1.075, 13.83], [5.538, 2.155, 14.939], [9.738, 3.892, 17.732], [1.681, 5.295, 17.188]]}, "run_times": ["melt and quench of 2 cells with the learned potential PET-MAD, 64 runs (168 atoms): 2,134 to 11,784 s each on 4 vCPUs (AMD EPYC, Intel Xeon).", "r²SCAN relaxation, 128 runs (168 atoms): 155 to 1,141 s each on 16 vCPUs (AMD EPYC, Intel Xeon).", "HSE06 single point, 4 runs (168 atoms): 984 to 2,833 s each on 16 vCPUs (AMD EPYC, Intel Xeon)."]}